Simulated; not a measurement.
{"formula": "KB21H18", "space_group": "C2", "property": "refractive index and optical absorption", "method": {"name": "r²SCAN by independent particles, moved to HSE06's gap, without excitons, local fields, phonons or spin–orbit coupling", "program": "dft", "known_error": "In our tests on 54 crystals with direct gaps over 1.2 eV, it missed the refractive index measured below the gap by 3% on average, while Abbe numbers were about a quarter too high, and absorption near the edge was often only half the measured."}, "notes": ["Coordinates of k are in the reciprocal axes of the conventional cell.", "The remaining notes are on the crystal's structure and ground state.", "The gap in r²SCAN is typically 20 to 30% too narrow, by our tests."], "structure": {"cell": {"a": 12.555, "b": 7.132, "c": 16.903, "beta": 95.56}, "sites": [["K", "2a", 0, -0.03, 0], ["K", "2b", 0, 0.2034, 0.5], ["B", "4c", 0.0197, 0.7564, 0.7096], ["B", "4c", 0.0359, 0.7834, 0.6093], ["B", "4c", 0.0477, 0.5541, 0.6532], ["B", "4c", 0.0717, 0.6978, 0.8393], ["B", "4c", 0.0984, 0.9474, 0.6796], ["B", "4c", 0.1187, 0.5752, 0.75], ["B", "4c", 0.1231, 0.465, 0.8456], ["B", "4c", 0.1332, 0.6286, 0.5805], ["B", "4c", 0.1513, 0.8218, 0.7663], ["B", "4c", 0.1606, 0.6372, 0.9205], ["B", "4c", 0.1632, 0.0997, 0.1755], ["B", "4c", 0.164, 0.8659, 0.5963], ["B", "4c", 0.1764, 0.8574, 0.8714], ["B", "4c", 0.1863, 0.494, 0.6608], ["B", "4c", 0.2087, 0.3362, 0.1821], ["B", "4c", 0.2104, 0.218, 0.0921], ["B", "4c", 0.2363, 0.4323, 0.791], ["B", "4c", 0.2382, 0.8984, 0.6876], ["B", "4c", 0.2402, 0.1916, 0.3678], ["B", "4c", 0.2425, 0.9818, 0.108], ["B", "4c", 0.2478, 0.1609, 0.2632], ["H", "4c", 0.0192, 0.4369, 0.3597], ["H", "4c", 0.018, 0.7298, 0.15], ["H", "4c", 0.0425, 0.8267, 0.4316], ["H", "4c", 0.0656, 0.7806, 0.2692], ["H", "4c", 0.067, 0.1039, 0.6845], ["H", "4c", 0.0658, 0.3371, 0.8565], ["H", "4c", 0.071, 0.0657, 0.1788], ["H", "4c", 0.1246, 0.629, 0.983], ["H", "4c", 0.1292, 0.5558, 0.5168], ["H", "4c", 0.1576, 0.005, 0.9], ["H", "4c", 0.1495, 0.2735, 0.0388], ["H", "4c", 0.1489, 0.4618, 0.1866], ["H", "4c", 0.1575, 0.1683, 0.3954], ["H", "4c", 0.1835, 0.9703, 0.5445], ["H", "4c", 0.2057, 0.8576, 0.0672], ["H", "4c", 0.1979, 0.5192, 0.3059], ["H", "4c", 0.2153, 0.3404, 0.6489], ["H", "4c", 0.2415, 0.7826, 0.2313]], "relaxed_in": "r²SCAN", "starting_structure": "a measured one from the Crystallography Open Database"}, "values": {"refractive_index_at_long_wavelengths": 1.87, "electronic_permittivity": 3.48, "refractive_index_at_589_nm": 1.9, "refractive_index_at_589_nm_by_polarisation": {"at 12° from a": 1.86, "along b": 1.86, "at 17° from c": 1.99}, "birefringence_at_long_wavelengths": 0.122, "birefringence_at_589_nm": 0.135, "abbe_number": 33, "onset_of_direct_absorption_at_1_per_μm_eV": 5.44, "onset_above_band_gap_eV": 0.01, "onset_of_direct_absorption_at_10_per_μm_eV": 5.53, "direct_absorption_at_589_nm_per_μm": 0, "efficiency_of_an_ideal_solar_cell_0.5_μm_thick_by_direct_absorption_percent": 0.0}, "ground_state": {"method": "r²SCAN", "program": "dft", "energy_above_hull_meV_per_atom": 0, "magnetic_order": "none"}, "notes_on_the_results": {"notes": ["Every transition is moved up by 0.76 eV, which makes the least direct gap 5.44 eV, as in HSE06. That is also its band gap, to within 0.02 eV.", "The transition across r²SCAN's least direct gap, at a point near k = (0.47, 0.12, 0.27), is weak: its Kane energy 2|p|²/m is 0.11 eV, as a mean over polarisations. The first transition at that point whose mean Kane energy is 1 eV or more lies 1.09 eV higher. But absorption is strong just above that gap, so the transition across the least direct gap doesn't describe the edge.", "Some polarisation reaches 1 per μm at 5.44 eV, and at 5.54 eV all of them do, a spread of 0.10 eV. The first polarisation lies at 12° from a and the last at 17° from c, 89° apart.", "Up to 12 eV, the mean ε₂, smoothed, has 5 peaks, of which the lowest in energy and the most prominent are 2.7 at 5.7 eV, 5.5 at 6.9 eV, 5.2 at 7.7 eV and 5.6 at 8.8 eV.", "The onsets share the error of HSE06's gap. In our tests on crystals other than halides to which it gave 4 to 6 eV, HSE06 missed 14 measured band gaps by 0.4 eV on average, nearly always too narrow, and 28 edges of absorption by as much, either way."]}, "run_times": {"this_property": ["HSE06 single point with band energies (80 atoms, 9 k-points, bands at 8 k-points): 2.6 min on 16 vCPUs (AMD EPYC).", "r²SCAN single point with independent-particle optics, 2 runs (80 atoms, 24 k-points): 41 s (1 k-point for the optics, 127 empty bands) and 5.9 min (187 empty bands) on 16 vCPUs (AMD EPYC).", "Together these used 2.5 vCPU-hours."]}}